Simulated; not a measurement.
{"material": "monolayer HfS₂ on Ag(100)", "family": "contacts to monolayer semiconductors", "design": {"channel": "HfS2", "contact": "Ag", "face": "(100)"}, "system": "monolayer HfS₂ on Ag(100)", "channel": "HfS₂", "contact": "Ag", "contact_structure": "fcc", "contact_face": "(100)", "method": "One unstrained sheet on a slab of the contact, relaxed in r²SCAN+rVV10 by our DFT code, with 0.1 eV of Gaussian smearing, from a structure that the learned potential PET-MAD had chosen and relaxed. The Fermi level and the electrostatic potential are from r²SCAN+rVV10 single points in our DFT code. The work of separation is from r²SCAN+rVV10 single points on the whole and its two parts, in our DFT code. The free sheet's HSE06 band edges, from our DFT code, with corrections for spin–orbit coupling and the k-mesh from r²SCAN+rVV10 in VASP 6.6.1 (our patched build), are placed by the electrostatic potential at the sheet's innermost atoms. The values are the cells' weighted mean. The sheet can shift the work function even of this contact's underside, so that is taken from a single point on each bare slab, with the contact's atoms left in place, in r²SCAN+rVV10 in our DFT code. The change in the vacuum level is counted from that bare underside too, so it includes any change that the sheet makes by moving the contact's top atoms.", "check_against_measurements": {"summary": "Against published spectra of 18 monolayers on clean conductors (such as those of Bruix et al.), hole barriers were 0.20 eV off (root mean square, and 0.64 at worst), and the change from one channel to another 0.13 eV off, while three monolayer transistors' electron barriers (Xing et al. and Liu et al.) were 0.16 to 0.63 eV under the calculated ones. The change from one contact to another is much less sure: in those spectra it was 0.23 eV off, no better than predicting no change (0.20), and in devices, mostly of thicker flakes that were calculated as one sheet, it was 0.34 eV off against 0.42, a gain that rests on one laboratory's series, with only 5 of 14 large calculated changes measured at half their size or more. One more measured contact gave no result, as its relaxation didn't settle. A later comparison, with one spectrum each of MoSSe, WSSe, PtTe₂, phosphorene, arsenene and PbI₂ (such as that of Sakano et al.), was worse: their hole barriers were 0.38 eV off (0.73 for phosphorene), and a change of channel 0.41 eV, against 0.73 for predicting none. Beyond those, only the dichalcogenides of Mo and W, PtSe₂, InSe and GaSe were compared. The other properties, the metallic compounds and most of the other contacts weren't.", "properties": {"electron barrier": {"bar": "missed, with an error of 0.23 eV in a change of contact in spectra, against 0.20 for predicting no change, though it met the bar in devices and, over all the spectra, for a change of channel", "least_change_taken_as_resolved": "0.45 eV"}, "hole barrier": {"bar": "missed, with an error of 0.23 eV in a change of contact in spectra, against 0.20 for predicting no change, though it met the bar in devices and, over all the spectra, for a change of channel", "least_change_taken_as_resolved": "0.45 eV"}}, "failed": {"a barrier's change between two contacts, against spectra": "an error in a change of 0.23 eV, against a bar of 0.40 and 0.20 for predicting no change, though it beat that against devices"}}, "limits": "This is an ideal, clean and static contact to an undoped sheet, unlike a metal that is evaporated straight onto one. The free sheet's edges are moved rigidly, which leaves out the contact's screening of the gap and the mixing of their states. Barriers read from transistors can be far lower. Only pure Fe, Co and Ni have spin, and no charge density wave is looked for, though a contact's free top layer can relax into one. A thin slab's work function and the change in its vacuum level swing with its thickness, and the sheet can settle differently on each slab. Here the two slabs' changes are 0.08 eV apart (2.0% of the work function).", "caution": "Some of these results are doubtful; see the notes after them.", "definitions": "The electron barrier is the sheet's conduction edge less the Fermi level, and the hole barrier the Fermi level less its valence edge. The spacing is between the two facing planes of atoms. The work of separation parts the two without letting either relax.", "free_sheet": {"structure": "1T", "lattice_A": [3.633, 3.633], "ionisation_energy_eV": 6.946, "electron_affinity_eV": 4.893}, "values": {"electron_barrier_eV": null, "hole_barrier_eV": null, "work_function_of_slab_underside_eV": 4.254, "vacuum_level_change_on_adding_sheet_eV": 0.794, "rigid_work_of_separation_J_per_m2": 0.778, "spacing_between_outer_planes_A": 2.488}, "cells": [{"contact_thickness": "5 planes", "contact_strains": [0.0166, -0.0157], "area_A2": 182.91, "weight": 0.5, "values": {"electron_barrier_eV": null, "hole_barrier_eV": null, "work_function_of_slab_underside_eV": 4.222, "vacuum_level_change_on_adding_sheet_eV": 0.836, "rigid_work_of_separation_J_per_m2": 0.771, "spacing_between_outer_planes_A": 2.495}, "largest_force_eV_per_A": 0.038, "structure_from_learned_potential": {"cell_A": [[-3.633, 12.586, 0.0], [-14.533, 0.0, 0.0], [0.0, 0.0, 27.696]], "symbols": ["Hf", "S", "S", "Hf", "S", "S", "Hf", "S", "S", "Hf", "S", "S", "Hf", "S", "S", "Hf", "S", "S", "Hf", "S", "S", "Hf", "S", "S", "Hf", "S", "S", "Hf", "S", "S", "Hf", "S", "S", "Hf", "S", "S", "Hf", "S", "S", "Hf", "S", "S", "Hf", "S", "S", "Hf", "S", "S", "Ag", "Ag", "Ag", "Ag", "Ag", "Ag", "Ag", "Ag", "Ag", "Ag", "Ag", "Ag", "Ag", "Ag", "Ag", "Ag", "Ag", "Ag", "Ag", "Ag", "Ag", "Ag", "Ag", "Ag", "Ag", "Ag", "Ag", "Ag", "Ag", "Ag", "Ag", "Ag", "Ag", "Ag", "Ag", "Ag", "Ag", "Ag", "Ag", "Ag", "Ag", "Ag", "Ag", "Ag", "Ag", "Ag", "Ag", "Ag", "Ag", "Ag", "Ag", "Ag", "Ag", "Ag", "Ag", "Ag", "Ag", "Ag", "Ag", "Ag", "Ag", "Ag", "Ag", "Ag", "Ag", "Ag", "Ag", "Ag", "Ag", "Ag", "Ag", "Ag", "Ag", "Ag", "Ag", "Ag", "Ag", "Ag", "Ag", "Ag", "Ag", "Ag", "Ag", "Ag", "Ag", "Ag", "Ag", "Ag", "Ag", "Ag", "Ag", "Ag", "Ag", "Ag", "Ag", "Ag", "Ag", "Ag", "Ag", "Ag", "Ag", "Ag", "Ag", "Ag", "Ag", "Ag", "Ag", "Ag", "Ag", "Ag"], "positions_A": [[-26.463, 6.856, 19.281], [-26.463, 8.964, 20.683], [-24.647, 7.888, 17.799], [-28.278, 10.002, 19.252], [-28.296, 12.112, 20.649], [-26.467, 11.046, 17.762], [-30.102, 13.148, 19.2], [-30.128, 15.236, 20.635], [-28.28, 14.222, 17.738], [-31.923, 16.292, 19.183], [-31.936, 18.366, 20.646], [-30.079, 17.37, 17.754], [-22.821, 6.847, 19.272], [-22.817, 8.963, 20.665], [-21.033, 7.872, 17.743], [-24.642, 10.002, 19.245], [-24.648, 12.107, 20.652], [-22.841, 11.028, 17.726], [-26.469, 13.151, 19.229], [-26.469, 15.235, 20.671], [-24.653, 14.192, 17.745], [-28.288, 16.297, 19.259], [-28.28, 18.384, 20.696], [-26.464, 17.338, 17.791], [-19.193, 6.838, 19.213], [-19.196, 8.937, 20.633], [-17.38, 7.883, 17.718], [-21.011, 9.984, 19.204], [-21.009, 12.079, 20.631], [-19.183, 11.021, 17.716], [-22.829, 13.13, 19.211], [-22.815, 15.218, 20.651], [-21.01, 14.172, 17.722], [-24.642, 16.279, 19.253], [-24.625, 18.38, 20.671], [-22.845, 17.314, 17.742], [-15.569, 6.844, 19.208], [-15.57, 8.932, 20.648], [-13.721, 7.904, 17.765], [-17.377, 9.981, 19.211], [-17.375, 12.082, 20.629], [-15.549, 11.031, 17.734], [-19.195, 13.126, 19.206], [-19.189, 15.226, 20.623], [-17.391, 14.185, 17.707], [-21.013, 16.274, 19.212], [-21.011, 18.372, 20.635], [-19.218, 17.338, 17.709], [-0.009, 0.002, 15.224], [-1.807, 6.296, 15.234], [-2.288, 3.442, 15.237], [-2.822, 0.597, 15.217], [-4.148, 9.747, 15.226], [-4.607, 6.89, 15.234], [-5.114, 4.023, 15.22], [-5.626, 1.165, 15.226], [-6.949, 10.328, 15.235], [-7.422, 7.45, 15.229], [-7.936, 4.584, 15.222], [-8.421, 1.71, 15.23], [-9.743, 10.874, 15.231], [-10.242, 8.0, 15.222], [-10.748, 5.132, 15.235], [-11.211, 2.261, 15.226], [-12.545, 11.419, 15.222], [-13.064, 8.559, 15.233], [-13.542, 5.698, 15.213], [-14.009, 2.84, 15.23], [-15.356, 11.995, 15.226], [-15.877, 9.15, 15.216], [-12.882, 1.144, 13.203], [-14.698, 7.437, 13.203], [-15.194, 4.577, 13.203], [-1.156, 1.716, 13.203], [-17.01, 10.87, 13.203], [-2.973, 8.009, 13.203], [-3.468, 5.149, 13.203], [-3.964, 2.288, 13.203], [-5.285, 11.442, 13.203], [-5.78, 8.581, 13.203], [-6.276, 5.721, 13.203], [-6.771, 2.86, 13.203], [-8.092, 12.014, 13.203], [-8.588, 9.153, 13.203], [-9.083, 6.293, 13.203], [-9.578, 3.432, 13.203], [-7.266, 0.0, 13.203], [-11.395, 9.726, 13.203], [-11.891, 6.865, 13.203], [-12.386, 4.005, 13.203], [-10.074, 0.572, 13.203], [-14.203, 10.298, 13.203], [-11.23, 2.288, 11.115], [-13.047, 8.581, 11.115], [-13.542, 5.721, 11.115], [-14.038, 2.86, 11.115], [-15.359, 12.014, 11.115], [-15.854, 9.153, 11.115], [-1.817, 6.293, 11.115], [-2.312, 3.432, 11.115], [0.0, 0.0, 11.115], [-4.129, 9.726, 11.115], [-4.624, 6.865, 11.115], [-5.12, 4.005, 11.115], [-2.808, 0.572, 11.115], [-6.936, 10.298, 11.115], [-7.432, 7.437, 11.115], [-7.927, 4.577, 11.115], [-5.615, 1.144, 11.115], [-9.744, 10.87, 11.115], [-10.239, 8.009, 11.115], [-10.735, 5.149, 11.115], [-8.422, 1.716, 11.115], [-12.551, 11.442, 11.115], [-9.578, 3.432, 9.029], [-11.395, 9.726, 9.029], [-11.891, 6.865, 9.029], [-12.386, 4.005, 9.029], [-10.074, 0.572, 9.029], [-14.203, 10.298, 9.029], [-14.698, 7.437, 9.029], [-15.194, 4.577, 9.029], [-12.882, 1.144, 9.029], [-17.01, 10.87, 9.029], [-2.973, 8.009, 9.029], [-3.468, 5.149, 9.029], [-1.156, 1.716, 9.029], [-5.285, 11.442, 9.029], [-5.78, 8.581, 9.029], [-6.276, 5.721, 9.029], [-3.964, 2.288, 9.029], [-8.092, 12.014, 9.029], [-8.588, 9.153, 9.029], [-9.083, 6.293, 9.029], [-6.771, 2.86, 9.029], [-7.266, 0.0, 9.029], [-7.927, 4.577, 7.0], [-9.744, 10.87, 7.0], [-10.239, 8.009, 7.0], [-10.735, 5.149, 7.0], [-8.422, 1.716, 7.0], [-12.551, 11.442, 7.0], [-13.047, 8.581, 7.0], [-13.542, 5.721, 7.0], [-11.23, 2.288, 7.0], [-15.359, 12.014, 7.0], [-15.854, 9.153, 7.0], [-1.817, 6.293, 7.0], [-14.038, 2.86, 7.0], [0.0, 0.0, 7.0], [-4.129, 9.726, 7.0], [-4.624, 6.865, 7.0], [-2.312, 3.432, 7.0], [-2.808, 0.572, 7.0], [-6.936, 10.298, 7.0], [-7.432, 7.437, 7.0], [-5.12, 4.005, 7.0], [-5.615, 1.144, 7.0]]}, "structure_after_dft": {"cell_A": [[-3.633, 12.586, 0.0], [-14.533, 0.0, 0.0], [0.0, 0.0, 27.696]], "symbols": ["Hf", "S", "S", "Hf", "S", "S", "Hf", "S", "S", "Hf", "S", "S", "Hf", "S", "S", "Hf", "S", "S", "Hf", "S", "S", "Hf", "S", "S", "Hf", "S", "S", "Hf", "S", "S", "Hf", "S", "S", "Hf", "S", "S", "Hf", "S", "S", "Hf", "S", "S", "Hf", "S", "S", "Hf", "S", "S", "Ag", "Ag", "Ag", "Ag", "Ag", "Ag", "Ag", "Ag", "Ag", "Ag", "Ag", "Ag", "Ag", "Ag", "Ag", "Ag", "Ag", "Ag", "Ag", "Ag", "Ag", "Ag", "Ag", "Ag", "Ag", "Ag", "Ag", "Ag", "Ag", "Ag", "Ag", "Ag", "Ag", "Ag", "Ag", "Ag", "Ag", "Ag", "Ag", "Ag", "Ag", "Ag", "Ag", "Ag", "Ag", "Ag", "Ag", "Ag", "Ag", "Ag", "Ag", "Ag", "Ag", "Ag", "Ag", "Ag", "Ag", "Ag", "Ag", "Ag", "Ag", "Ag", "Ag", "Ag", "Ag", "Ag", "Ag", "Ag", "Ag", "Ag", "Ag", "Ag", "Ag", "Ag", "Ag", "Ag", "Ag", "Ag", "Ag", "Ag", "Ag", "Ag", "Ag", "Ag", "Ag", "Ag", "Ag", "Ag", "Ag", "Ag", "Ag", "Ag", "Ag", "Ag", "Ag", "Ag", "Ag", "Ag", "Ag", "Ag", "Ag", "Ag", "Ag", "Ag", "Ag", "Ag", "Ag", "Ag", "Ag", "Ag"], "positions_A": [[-26.46, 6.86, 19.236], [-26.459, 8.966, 20.632], [-24.652, 7.89, 17.734], [-28.28, 10.006, 19.212], [-28.291, 12.115, 20.601], [-26.474, 11.052, 17.711], [-30.103, 13.151, 19.162], [-30.119, 15.241, 20.586], [-28.281, 14.227, 17.688], [-31.923, 16.293, 19.146], [-31.932, 18.37, 20.594], [-30.077, 17.376, 17.703], [-22.822, 6.844, 19.211], [-22.815, 8.956, 20.605], [-21.035, 7.866, 17.674], [-24.638, 9.993, 19.19], [-24.643, 12.098, 20.598], [-22.845, 11.026, 17.661], [-26.46, 13.144, 19.184], [-26.462, 15.234, 20.616], [-24.649, 14.19, 17.69], [-28.276, 16.296, 19.213], [-28.273, 18.387, 20.64], [-26.462, 17.335, 17.726], [-19.201, 6.831, 19.154], [-19.2, 8.93, 20.571], [-17.377, 7.88, 17.66], [-21.015, 9.974, 19.144], [-21.004, 12.071, 20.567], [-19.181, 11.011, 17.652], [-22.827, 13.125, 19.163], [-22.81, 15.218, 20.591], [-21.012, 14.161, 17.661], [-24.639, 16.28, 19.201], [-24.626, 18.38, 20.612], [-22.846, 17.309, 17.678], [-15.574, 6.845, 19.167], [-15.574, 8.936, 20.594], [-13.721, 7.91, 17.715], [-17.388, 9.987, 19.165], [-17.381, 12.087, 20.57], [-15.547, 11.038, 17.689], [-19.204, 13.132, 19.149], [-19.194, 15.225, 20.562], [-17.385, 14.192, 17.655], [-21.021, 16.275, 19.152], [-21.015, 18.367, 20.575], [-19.211, 17.341, 17.653], [-0.01, 0.008, 15.186], [-1.804, 6.295, 15.195], [-2.298, 3.449, 15.194], [-2.82, 0.61, 15.18], [-4.142, 9.756, 15.19], [-4.605, 6.886, 15.193], [-5.113, 4.035, 15.183], [-5.635, 1.165, 15.195], [-6.942, 10.32, 15.197], [-7.408, 7.452, 15.197], [-7.944, 4.586, 15.182], [-8.427, 1.701, 15.19], [-9.727, 10.868, 15.197], [-10.236, 8.0, 15.179], [-10.764, 5.124, 15.2], [-11.207, 2.254, 15.189], [-12.53, 11.415, 15.187], [-13.074, 8.551, 15.2], [-13.546, 5.698, 15.17], [-14.016, 2.838, 15.196], [-15.36, 11.984, 15.194], [-15.878, 9.148, 15.173], [-12.882, 1.144, 13.178], [-14.698, 7.437, 13.178], [-15.194, 4.577, 13.178], [-1.156, 1.716, 13.178], [-17.01, 10.87, 13.178], [-2.973, 8.009, 13.178], [-3.468, 5.149, 13.178], [-3.964, 2.288, 13.178], [-5.285, 11.442, 13.178], [-5.78, 8.581, 13.178], [-6.276, 5.721, 13.178], [-6.771, 2.86, 13.178], [-8.092, 12.014, 13.178], [-8.588, 9.153, 13.178], [-9.083, 6.293, 13.178], [-9.578, 3.432, 13.178], [-7.266, 0.0, 13.178], [-11.395, 9.726, 13.178], [-11.891, 6.865, 13.178], [-12.386, 4.005, 13.178], [-10.074, 0.572, 13.178], [-14.203, 10.298, 13.178], [-11.23, 2.288, 11.134], [-13.047, 8.581, 11.134], [-13.542, 5.721, 11.134], [-14.038, 2.86, 11.134], [-15.359, 12.014, 11.134], [-15.854, 9.153, 11.134], [-1.817, 6.293, 11.134], [-2.312, 3.432, 11.134], [0.0, 0.0, 11.134], [-4.129, 9.726, 11.134], [-4.624, 6.865, 11.134], [-5.12, 4.005, 11.134], [-2.808, 0.572, 11.134], [-6.936, 10.298, 11.134], [-7.432, 7.437, 11.134], [-7.927, 4.577, 11.134], [-5.615, 1.144, 11.134], [-9.744, 10.87, 11.134], [-10.239, 8.009, 11.134], [-10.735, 5.149, 11.134], [-8.422, 1.716, 11.134], [-12.551, 11.442, 11.134], [-9.578, 3.432, 9.098], [-11.395, 9.726, 9.098], [-11.891, 6.865, 9.098], [-12.386, 4.005, 9.098], [-10.074, 0.572, 9.098], [-14.203, 10.298, 9.098], [-14.698, 7.437, 9.098], [-15.194, 4.577, 9.098], [-12.882, 1.144, 9.098], [-17.01, 10.87, 9.098], [-2.973, 8.009, 9.098], [-3.468, 5.149, 9.098], [-1.156, 1.716, 9.098], [-5.285, 11.442, 9.098], [-5.78, 8.581, 9.098], [-6.276, 5.721, 9.098], [-3.964, 2.288, 9.098], [-8.092, 12.014, 9.098], [-8.588, 9.153, 9.098], [-9.083, 6.293, 9.098], [-6.771, 2.86, 9.098], [-7.266, 0.0, 9.098], [-7.927, 4.577, 7.093], [-9.744, 10.87, 7.093], [-10.239, 8.009, 7.093], [-10.735, 5.149, 7.093], [-8.422, 1.716, 7.093], [-12.551, 11.442, 7.093], [-13.047, 8.581, 7.093], [-13.542, 5.721, 7.093], [-11.23, 2.288, 7.093], [-15.359, 12.014, 7.093], [-15.854, 9.153, 7.093], [-1.817, 6.293, 7.093], [-14.038, 2.86, 7.093], [0.0, 0.0, 7.093], [-4.129, 9.726, 7.093], [-4.624, 6.865, 7.093], [-2.312, 3.432, 7.093], [-2.808, 0.572, 7.093], [-6.936, 10.298, 7.093], [-7.432, 7.437, 7.093], [-5.12, 4.005, 7.093], [-5.615, 1.144, 7.093]]}}, {"contact_thickness": "6 planes", "contact_strains": [0.0166, -0.0157], "area_A2": 182.91, "weight": 0.5, "values": {"electron_barrier_eV": null, "hole_barrier_eV": null, "work_function_of_slab_underside_eV": 4.286, "vacuum_level_change_on_adding_sheet_eV": 0.752, "rigid_work_of_separation_J_per_m2": 0.786, "spacing_between_outer_planes_A": 2.481}, "largest_force_eV_per_A": 0.036, "structure_from_learned_potential": {"cell_A": [[-3.633, 12.586, 0.0], [-14.533, 0.0, 0.0], [0.0, 0.0, 29.779]], "symbols": ["Hf", "S", "S", "Hf", "S", "S", "Hf", "S", "S", "Hf", "S", "S", "Hf", "S", "S", "Hf", "S", "S", "Hf", "S", "S", "Hf", "S", "S", "Hf", "S", "S", "Hf", "S", "S", "Hf", "S", "S", "Hf", "S", "S", "Hf", "S", "S", "Hf", "S", "S", "Hf", "S", "S", "Hf", "S", "S", "Ag", "Ag", "Ag", "Ag", "Ag", "Ag", "Ag", "Ag", "Ag", "Ag", "Ag", "Ag", "Ag", "Ag", "Ag", "Ag", "Ag", "Ag", "Ag", "Ag", "Ag", "Ag", "Ag", "Ag", "Ag", "Ag", "Ag", "Ag", "Ag", "Ag", "Ag", "Ag", "Ag", "Ag", "Ag", "Ag", "Ag", "Ag", "Ag", "Ag", "Ag", "Ag", "Ag", "Ag", "Ag", "Ag", "Ag", "Ag", "Ag", "Ag", "Ag", "Ag", "Ag", "Ag", "Ag", "Ag", "Ag", "Ag", "Ag", "Ag", "Ag", "Ag", "Ag", "Ag", "Ag", "Ag", "Ag", "Ag", "Ag", "Ag", "Ag", "Ag", "Ag", "Ag", "Ag", "Ag", "Ag", "Ag", "Ag", "Ag", "Ag", "Ag", "Ag", "Ag", "Ag", "Ag", "Ag", "Ag", "Ag", "Ag", "Ag", "Ag", "Ag", "Ag", "Ag", "Ag", "Ag", "Ag", "Ag", "Ag", "Ag", "Ag", "Ag", "Ag", "Ag", "Ag", "Ag", "Ag", "Ag", "Ag", "Ag", "Ag", "Ag", "Ag", "Ag", "Ag", "Ag", "Ag", "Ag", "Ag", "Ag", "Ag", "Ag", "Ag", "Ag", "Ag", "Ag", "Ag", "Ag", "Ag", "Ag", "Ag"], "positions_A": [[-26.464, 6.857, 21.364], [-26.464, 8.965, 22.765], [-24.647, 7.888, 19.882], [-28.278, 10.003, 21.332], [-28.298, 12.113, 22.73], [-26.467, 11.047, 19.844], [-30.101, 13.148, 21.278], [-30.129, 15.236, 22.715], [-28.279, 14.224, 19.819], [-31.922, 16.292, 21.261], [-31.938, 18.366, 22.726], [-30.077, 17.372, 19.835], [-22.822, 6.848, 21.356], [-22.816, 8.964, 22.747], [-21.035, 7.871, 19.824], [-24.642, 10.002, 21.328], [-24.647, 12.108, 22.734], [-22.843, 11.027, 19.806], [-26.469, 13.152, 21.311], [-26.469, 15.235, 22.753], [-24.654, 14.192, 19.825], [-28.288, 16.297, 21.342], [-28.281, 18.385, 22.779], [-26.465, 17.339, 19.874], [-19.194, 6.838, 21.292], [-19.195, 8.938, 22.711], [-17.381, 7.882, 19.797], [-21.012, 9.984, 21.283], [-21.007, 12.08, 22.708], [-19.184, 11.02, 19.793], [-22.83, 13.13, 21.29], [-22.813, 15.219, 22.729], [-21.012, 14.172, 19.798], [-24.642, 16.279, 21.334], [-24.624, 18.38, 22.752], [-22.847, 17.315, 19.821], [-15.568, 6.845, 21.287], [-15.571, 8.933, 22.726], [-13.72, 7.905, 19.845], [-17.378, 9.981, 21.287], [-17.377, 12.083, 22.704], [-15.548, 11.032, 19.813], [-19.196, 13.126, 21.28], [-19.189, 15.225, 22.698], [-17.389, 14.186, 19.784], [-21.013, 16.275, 21.287], [-21.01, 18.371, 22.712], [-19.216, 17.339, 19.787], [-0.007, 0.001, 17.302], [-1.807, 6.295, 17.311], [-2.29, 3.441, 17.313], [-2.82, 0.595, 17.296], [-4.147, 9.745, 17.304], [-4.608, 6.888, 17.311], [-5.114, 4.021, 17.299], [-5.625, 1.164, 17.306], [-6.949, 10.326, 17.312], [-7.422, 7.448, 17.308], [-7.935, 4.584, 17.303], [-8.42, 1.71, 17.308], [-9.743, 10.873, 17.309], [-10.241, 8.0, 17.302], [-10.745, 5.133, 17.314], [-11.21, 2.262, 17.305], [-12.545, 11.419, 17.302], [-13.061, 8.559, 17.312], [-13.54, 5.698, 17.292], [-14.009, 2.841, 17.307], [-15.354, 11.996, 17.304], [-15.874, 9.149, 17.295], [-12.882, 1.144, 15.282], [-14.698, 7.437, 15.282], [-15.194, 4.577, 15.282], [-1.156, 1.716, 15.282], [-17.01, 10.87, 15.282], [-2.973, 8.009, 15.282], [-3.468, 5.149, 15.282], [-3.964, 2.288, 15.282], [-5.285, 11.442, 15.282], [-5.78, 8.581, 15.282], [-6.276, 5.721, 15.282], [-6.771, 2.86, 15.282], [-8.092, 12.014, 15.282], [-8.588, 9.153, 15.282], [-9.083, 6.293, 15.282], [-9.578, 3.432, 15.282], [-7.266, 0.0, 15.282], [-11.395, 9.726, 15.282], [-11.891, 6.865, 15.282], [-12.386, 4.005, 15.282], [-10.074, 0.572, 15.282], [-14.203, 10.298, 15.282], [-11.23, 2.288, 13.195], [-13.047, 8.581, 13.195], [-13.542, 5.721, 13.195], [-14.038, 2.86, 13.195], [-15.359, 12.014, 13.195], [-15.854, 9.153, 13.195], [-1.817, 6.293, 13.195], [-2.312, 3.432, 13.195], [0.0, 0.0, 13.195], [-4.129, 9.726, 13.195], [-4.624, 6.865, 13.195], [-5.12, 4.005, 13.195], [-2.808, 0.572, 13.195], [-6.936, 10.298, 13.195], [-7.432, 7.437, 13.195], [-7.927, 4.577, 13.195], [-5.615, 1.144, 13.195], [-9.744, 10.87, 13.195], [-10.239, 8.009, 13.195], [-10.735, 5.149, 13.195], [-8.422, 1.716, 13.195], [-12.551, 11.442, 13.195], [-9.578, 3.432, 11.115], [-11.395, 9.726, 11.115], [-11.891, 6.865, 11.115], [-12.386, 4.005, 11.115], [-10.074, 0.572, 11.115], [-14.203, 10.298, 11.115], [-14.698, 7.437, 11.115], [-15.194, 4.577, 11.115], [-12.882, 1.144, 11.115], [-17.01, 10.87, 11.115], [-2.973, 8.009, 11.115], [-3.468, 5.149, 11.115], [-1.156, 1.716, 11.115], [-5.285, 11.442, 11.115], [-5.78, 8.581, 11.115], [-6.276, 5.721, 11.115], [-3.964, 2.288, 11.115], [-8.092, 12.014, 11.115], [-8.588, 9.153, 11.115], [-9.083, 6.293, 11.115], [-6.771, 2.86, 11.115], [-7.266, 0.0, 11.115], [-7.927, 4.577, 9.03], [-9.744, 10.87, 9.03], [-10.239, 8.009, 9.03], [-10.735, 5.149, 9.03], [-8.422, 1.716, 9.03], [-12.551, 11.442, 9.03], [-13.047, 8.581, 9.03], [-13.542, 5.721, 9.03], [-11.23, 2.288, 9.03], [-15.359, 12.014, 9.03], [-15.854, 9.153, 9.03], [-1.817, 6.293, 9.03], [-14.038, 2.86, 9.03], [0.0, 0.0, 9.03], [-4.129, 9.726, 9.03], [-4.624, 6.865, 9.03], [-2.312, 3.432, 9.03], [-2.808, 0.572, 9.03], [-6.936, 10.298, 9.03], [-7.432, 7.437, 9.03], [-5.12, 4.005, 9.03], [-5.615, 1.144, 9.03], [-6.276, 5.721, 7.0], [-8.092, 12.014, 7.0], [-8.588, 9.153, 7.0], [-9.083, 6.293, 7.0], [-6.771, 2.86, 7.0], [-7.266, 0.0, 7.0], [-11.395, 9.726, 7.0], [-11.891, 6.865, 7.0], [-9.578, 3.432, 7.0], [-10.074, 0.572, 7.0], [-14.203, 10.298, 7.0], [-14.698, 7.437, 7.0], [-12.386, 4.005, 7.0], [-12.882, 1.144, 7.0], [-17.01, 10.87, 7.0], [-2.973, 8.009, 7.0], [-15.194, 4.577, 7.0], [-1.156, 1.716, 7.0], [-5.285, 11.442, 7.0], [-5.78, 8.581, 7.0], [-3.468, 5.149, 7.0], [-3.964, 2.288, 7.0]]}, "structure_after_dft": {"cell_A": [[-3.633, 12.586, 0.0], [-14.533, 0.0, 0.0], [0.0, 0.0, 29.779]], "symbols": ["Hf", "S", "S", "Hf", "S", "S", "Hf", "S", "S", "Hf", "S", "S", "Hf", "S", "S", "Hf", "S", "S", "Hf", "S", "S", "Hf", "S", "S", "Hf", "S", "S", "Hf", "S", "S", "Hf", "S", "S", "Hf", "S", "S", "Hf", "S", "S", "Hf", "S", "S", "Hf", "S", "S", "Hf", "S", "S", "Ag", "Ag", "Ag", "Ag", "Ag", "Ag", "Ag", "Ag", "Ag", "Ag", "Ag", "Ag", "Ag", "Ag", "Ag", "Ag", "Ag", "Ag", "Ag", "Ag", "Ag", "Ag", "Ag", "Ag", "Ag", "Ag", "Ag", "Ag", "Ag", "Ag", "Ag", "Ag", "Ag", "Ag", "Ag", "Ag", "Ag", "Ag", "Ag", "Ag", "Ag", "Ag", "Ag", "Ag", "Ag", "Ag", "Ag", "Ag", "Ag", "Ag", "Ag", "Ag", "Ag", "Ag", "Ag", "Ag", "Ag", "Ag", "Ag", "Ag", "Ag", "Ag", "Ag", "Ag", "Ag", "Ag", "Ag", "Ag", "Ag", "Ag", "Ag", "Ag", "Ag", "Ag", "Ag", "Ag", "Ag", "Ag", "Ag", "Ag", "Ag", "Ag", "Ag", "Ag", "Ag", "Ag", "Ag", "Ag", "Ag", "Ag", "Ag", "Ag", "Ag", "Ag", "Ag", "Ag", "Ag", "Ag", "Ag", "Ag", "Ag", "Ag", "Ag", "Ag", "Ag", "Ag", "Ag", "Ag", "Ag", "Ag", "Ag", "Ag", "Ag", "Ag", "Ag", "Ag", "Ag", "Ag", "Ag", "Ag", "Ag", "Ag", "Ag", "Ag", "Ag", "Ag", "Ag", "Ag", "Ag", "Ag", "Ag", "Ag"], "positions_A": [[-26.458, 6.859, 21.295], [-26.46, 8.965, 22.693], [-24.65, 7.891, 19.796], [-28.279, 10.005, 21.272], [-28.292, 12.114, 22.662], [-26.472, 11.052, 19.772], [-30.101, 13.15, 21.221], [-30.12, 15.24, 22.644], [-28.279, 14.227, 19.746], [-31.922, 16.292, 21.204], [-31.933, 18.37, 22.652], [-30.075, 17.376, 19.76], [-22.822, 6.844, 21.274], [-22.815, 8.957, 22.668], [-21.035, 7.867, 19.736], [-24.638, 9.993, 21.254], [-24.642, 12.099, 22.661], [-22.845, 11.028, 19.721], [-26.459, 13.144, 21.246], [-26.462, 15.234, 22.679], [-24.648, 14.191, 19.751], [-28.275, 16.295, 21.272], [-28.275, 18.386, 22.701], [-26.46, 17.336, 19.788], [-19.201, 6.834, 21.217], [-19.199, 8.933, 22.633], [-17.378, 7.881, 19.717], [-21.015, 9.977, 21.207], [-21.004, 12.073, 22.63], [-19.182, 11.013, 19.711], [-22.826, 13.127, 21.226], [-22.81, 15.22, 22.654], [-21.012, 14.163, 19.721], [-24.638, 16.281, 21.264], [-24.626, 18.382, 22.676], [-22.847, 17.311, 19.74], [-15.573, 6.846, 21.225], [-15.575, 8.936, 22.652], [-13.719, 7.909, 19.772], [-17.386, 9.988, 21.225], [-17.382, 12.088, 22.63], [-15.546, 11.037, 19.746], [-19.202, 13.133, 21.21], [-19.194, 15.227, 22.623], [-17.384, 14.19, 19.711], [-21.02, 16.277, 21.214], [-21.015, 18.369, 22.636], [-19.212, 17.341, 19.71], [-0.01, 0.008, 17.26], [-1.803, 6.295, 17.269], [-2.297, 3.45, 17.269], [-2.822, 0.611, 17.252], [-4.145, 9.757, 17.263], [-4.603, 6.886, 17.269], [-5.113, 4.036, 17.255], [-5.637, 1.166, 17.266], [-6.944, 10.322, 17.271], [-7.407, 7.452, 17.269], [-7.946, 4.586, 17.254], [-8.428, 1.701, 17.264], [-9.727, 10.868, 17.27], [-10.235, 7.999, 17.251], [-10.764, 5.125, 17.273], [-11.205, 2.253, 17.261], [-12.528, 11.414, 17.257], [-13.073, 8.551, 17.272], [-13.546, 5.697, 17.243], [-14.013, 2.837, 17.269], [-15.358, 11.984, 17.266], [-15.879, 9.149, 17.247], [-12.882, 1.144, 15.247], [-14.698, 7.437, 15.247], [-15.194, 4.577, 15.247], [-1.156, 1.716, 15.247], [-17.01, 10.87, 15.247], [-2.973, 8.009, 15.247], [-3.468, 5.149, 15.247], [-3.964, 2.288, 15.247], [-5.285, 11.442, 15.247], [-5.78, 8.581, 15.247], [-6.276, 5.721, 15.247], [-6.771, 2.86, 15.247], [-8.092, 12.014, 15.247], [-8.588, 9.153, 15.247], [-9.083, 6.293, 15.247], [-9.578, 3.432, 15.247], [-7.266, 0.0, 15.247], [-11.395, 9.726, 15.247], [-11.891, 6.865, 15.247], [-12.386, 4.005, 15.247], [-10.074, 0.572, 15.247], [-14.203, 10.298, 15.247], [-11.23, 2.288, 13.197], [-13.047, 8.581, 13.197], [-13.542, 5.721, 13.197], [-14.038, 2.86, 13.197], [-15.359, 12.014, 13.197], [-15.854, 9.153, 13.197], [-1.817, 6.293, 13.197], [-2.312, 3.432, 13.197], [0.0, 0.0, 13.197], [-4.129, 9.726, 13.197], [-4.624, 6.865, 13.197], [-5.12, 4.005, 13.197], [-2.808, 0.572, 13.197], [-6.936, 10.298, 13.197], [-7.432, 7.437, 13.197], [-7.927, 4.577, 13.197], [-5.615, 1.144, 13.197], [-9.744, 10.87, 13.197], [-10.239, 8.009, 13.197], [-10.735, 5.149, 13.197], [-8.422, 1.716, 13.197], [-12.551, 11.442, 13.197], [-9.578, 3.432, 11.159], [-11.395, 9.726, 11.159], [-11.891, 6.865, 11.159], [-12.386, 4.005, 11.159], [-10.074, 0.572, 11.159], [-14.203, 10.298, 11.159], [-14.698, 7.437, 11.159], [-15.194, 4.577, 11.159], [-12.882, 1.144, 11.159], [-17.01, 10.87, 11.159], [-2.973, 8.009, 11.159], [-3.468, 5.149, 11.159], [-1.156, 1.716, 11.159], [-5.285, 11.442, 11.159], [-5.78, 8.581, 11.159], [-6.276, 5.721, 11.159], [-3.964, 2.288, 11.159], [-8.092, 12.014, 11.159], [-8.588, 9.153, 11.159], [-9.083, 6.293, 11.159], [-6.771, 2.86, 11.159], [-7.266, 0.0, 11.159], [-7.927, 4.577, 9.118], [-9.744, 10.87, 9.118], [-10.239, 8.009, 9.118], [-10.735, 5.149, 9.118], [-8.422, 1.716, 9.118], [-12.551, 11.442, 9.118], [-13.047, 8.581, 9.118], [-13.542, 5.721, 9.118], [-11.23, 2.288, 9.118], [-15.359, 12.014, 9.118], [-15.854, 9.153, 9.118], [-1.817, 6.293, 9.118], [-14.038, 2.86, 9.118], [0.0, 0.0, 9.118], [-4.129, 9.726, 9.118], [-4.624, 6.865, 9.118], [-2.312, 3.432, 9.118], [-2.808, 0.572, 9.118], [-6.936, 10.298, 9.118], [-7.432, 7.437, 9.118], [-5.12, 4.005, 9.118], [-5.615, 1.144, 9.118], [-6.276, 5.721, 7.107], [-8.092, 12.014, 7.107], [-8.588, 9.153, 7.107], [-9.083, 6.293, 7.107], [-6.771, 2.86, 7.107], [-7.266, 0.0, 7.107], [-11.395, 9.726, 7.107], [-11.891, 6.865, 7.107], [-9.578, 3.432, 7.107], [-10.074, 0.572, 7.107], [-14.203, 10.298, 7.107], [-14.698, 7.437, 7.107], [-12.386, 4.005, 7.107], [-12.882, 1.144, 7.107], [-17.01, 10.87, 7.107], [-2.973, 8.009, 7.107], [-15.194, 4.577, 7.107], [-1.156, 1.716, 7.107], [-5.285, 11.442, 7.107], [-5.78, 8.581, 7.107], [-3.468, 5.149, 7.107], [-3.964, 2.288, 7.107]]}}], "notes_on_the_results": {"why_null": "Values of electron_barrier_eV and hole_barrier_eV that aren't known to be sound are left out.", "notes": ["some of the sheet's atoms lie about a bond's length from the contact's, so mixed states may lie in its gap"]}, "run_times": ["starting structure from the learned potential PET-MAD, 2 runs (158 to 180 atoms): 58 to 80 s each on 16 vCPUs (AMD EPYC).", "r²SCAN+rVV10 relaxation in our DFT code, 2 runs (158 to 180 atoms): 898 to 1,743 s each on 60 vCPUs (AMD EPYC, Intel Xeon).", "r²SCAN+rVV10 single point in our DFT code, 2 runs (158 to 180 atoms): 247 to 475 s each on 60 vCPUs (AMD EPYC, Intel Xeon).", "r²SCAN+rVV10 single points on the whole and its two parts in our DFT code, 2 runs (158 to 180 atoms): 456 to 688 s each on 60 vCPUs (AMD EPYC).", "single point in r²SCAN+rVV10, in our DFT code (110 atoms): 222 s on 16 vCPUs (Intel Xeon).", "single point in r²SCAN+rVV10, in our DFT code (132 atoms): 126 s on 32 vCPUs (AMD EPYC)."]}